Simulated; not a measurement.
{"series": "Ions by the loss of X from SiFX3, in the gas", "what_changes": "the ligand X", "about": "These values are gathered from the members' own records, and the series may have further members that aren't given here. A pair of members is compared in the methods that have both. The methods disagree on it if two put it in opposite orders, each by more than any stated margin, and it's otherwise too close to tell if one is within that margin. Signs are counted likewise. A percentage is null where the mean size is within the margin. Agreement between methods doesn't show that they're right.", "quantities": [{"quantity": "the threshold at 0 K of dissociative attachment, with the electron on what is lost, in eV", "methods_and_checks": ["A threshold is the least energy that an electron has to bring for the parts at rest, with no barrier or resonance calculated, and a negative one means that the step gives out energy. Single points in PySCF, in a triple-zeta basis with diffuse functions (quadruple zeta for CCSD(T)), on ωB97X-D3(BJ) structures, with a shared spin–orbit shift and, unless the value is vertical, zero-point energy. A member may never have been made. Each ion has the lowest form that any start reached. Other isomers weren't searched for, and may lie lower. Thresholds of attachment aren't checked against measurements."], "members": [{"member": "e⁻ + SiH3F → SiH2F + H⁻ (X = H)", "ωB97M-V": 3.24, "PBE0-D3(BJ)": 3.2, "r²SCAN-D4": 3.11, "B2GP-PLYP-D3(BJ)": 3.4, "CCSD(T)": 3.29}, {"member": "e⁻ + SiMe3F → SiMe2F + CH3⁻ (X = Me)", "ωB97M-V": 4.07, "PBE0-D3(BJ)": 3.97, "r²SCAN-D4": 3.87, "B2GP-PLYP-D3(BJ)": 4.0, "CCSD(T)": 4.0}, {"member": "e⁻ + SiFCl3 → SiFCl2 + Cl⁻ (X = Cl)", "ωB97M-V": 1.29, "PBE0-D3(BJ)": 1.16, "r²SCAN-D4": 1.11, "B2GP-PLYP-D3(BJ)": 1.21, "CCSD(T)": 1.3}, {"member": "e⁻ + SiFBr3 → SiFBr2 + Br⁻ (X = Br)", "ωB97M-V": 0.69, "PBE0-D3(BJ)": 0.58, "r²SCAN-D4": 0.51, "B2GP-PLYP-D3(BJ)": 0.64, "CCSD(T)": 0.66}, {"member": "e⁻ + SiFI3 → SiFI2 + I⁻ (X = I)", "ωB97M-V": 0.04, "PBE0-D3(BJ)": -0.01, "r²SCAN-D4": -0.13, "B2GP-PLYP-D3(BJ)": 0.06, "CCSD(T)": 0.0}, {"member": "e⁻ + SiF(NH2)3 → SiF(NH2)2 + NH2⁻ (X = NH2, amido)", "ωB97M-V": 4.3, "PBE0-D3(BJ)": 4.15, "r²SCAN-D4": 4.05, "B2GP-PLYP-D3(BJ)": 4.19, "CCSD(T)": 4.2}, {"member": "e⁻ + SiF(NMe2)3 → SiF(NMe2)2 + NMe2⁻ (X = NMe2, dimethylamido)", "ωB97M-V": 3.96, "PBE0-D3(BJ)": 3.72, "r²SCAN-D4": 3.56, "B2GP-PLYP-D3(BJ)": 3.86}, {"member": "e⁻ + SiF(OH)3 → SiF(OH)2 + OH⁻ (X = OH, hydroxo)", "ωB97M-V": 4.21, "PBE0-D3(BJ)": 4.06, "r²SCAN-D4": 4.01, "B2GP-PLYP-D3(BJ)": 4.09, "CCSD(T)": 4.16}, {"member": "e⁻ + SiF(OMe)3 → SiF(OMe)2 + OCH3⁻ (X = OMe, methoxo)", "ωB97M-V": 3.89, "PBE0-D3(BJ)": 3.65, "r²SCAN-D4": 3.59, "B2GP-PLYP-D3(BJ)": 3.81, "CCSD(T)": 3.89}], "agreement": {"margin": 0.05, "all methods": {"on_each_member's_sign": {"agree": 8, "disagree": 1}, "on_each_pair's_order": {"agree": 34, "disagree": 0, "too_close_to_tell": 2}}, "PBE0-D3(BJ) against ωB97M-V": {"on_each_member's_sign": {"agree": 8, "disagree": 0, "too_close_to_tell": 1}, "on_each_pair's_order": {"agree": 36, "disagree": 0}, "mean_difference": -0.134, "mean_absolute_difference_as_percent_of_the_mean_size": 4.7, "mean_absolute_difference_in_changes_between_members_as_percent_of_their_mean_size": 4.5}, "r²SCAN-D4 against ωB97M-V": {"on_each_member's_sign": {"agree": 8, "disagree": 0, "too_close_to_tell": 1}, "on_each_pair's_order": {"agree": 34, "disagree": 0, "too_close_to_tell": 2}, "mean_difference": -0.223, "mean_absolute_difference_as_percent_of_the_mean_size": 7.8, "mean_absolute_difference_in_changes_between_members_as_percent_of_their_mean_size": 4.8}, "B2GP-PLYP-D3(BJ) against ωB97M-V": {"on_each_member's_sign": {"agree": 8, "disagree": 0, "too_close_to_tell": 1}, "on_each_pair's_order": {"agree": 35, "disagree": 0, "too_close_to_tell": 1}, "mean_difference": -0.0478, "mean_absolute_difference_as_percent_of_the_mean_size": 3.1, "mean_absolute_difference_in_changes_between_members_as_percent_of_their_mean_size": 4.8}, "CCSD(T) against ωB97M-V": {"on_each_member's_sign": {"agree": 7, "disagree": 0, "too_close_to_tell": 1}, "on_each_pair's_order": {"agree": 27, "disagree": 0, "too_close_to_tell": 1}, "mean_difference": -0.0287, "mean_absolute_difference_as_percent_of_the_mean_size": 1.6, "mean_absolute_difference_in_changes_between_members_as_percent_of_their_mean_size": 2.9}}}, {"quantity": "the threshold at 0 K of dissociative ionisation, in eV", "methods_and_checks": ["A threshold is the least energy that an electron has to bring for the parts at rest, with no barrier or resonance calculated, and a negative one means that the step gives out energy. Single points in PySCF, in a triple-zeta basis with diffuse functions (quadruple zeta for CCSD(T)), on ωB97X-D3(BJ) structures, with a shared spin–orbit shift and, unless the value is vertical, zero-point energy. A member may never have been made. Each ion has the lowest form that any start reached. Other isomers weren't searched for, and may lie lower. The check that follows covers only the members that are marked as within it. On 16 measured thresholds of dissociative ionisation (of halomethanes, three hydrides and three carbonyls), ωB97M-V is off by a mean of 0.25 eV (2.1%), which passes the limit of 3% that was set beforehand, as do its trends."], "members": [{"member": "e⁻ + SiH3F → SiH2F⁺ + H + 2 e⁻ (X = H)", "ωB97M-V": 11.96, "PBE0-D3(BJ)": 11.98, "r²SCAN-D4": 12.06, "B2GP-PLYP-D3(BJ)": 11.93, "CCSD(T)": 12.05}, {"member": "e⁻ + SiMe3F → SiMe2F⁺ + CH3 + 2 e⁻ (X = Me)", "ωB97M-V": 10.72, "PBE0-D3(BJ)": 10.7, "r²SCAN-D4": 10.58, "B2GP-PLYP-D3(BJ)": 10.67, "CCSD(T)": 10.83}, {"member": "e⁻ + SiFCl3 → SiFCl2⁺ + Cl + 2 e⁻ (X = Cl)", "ωB97M-V": 12.91, "PBE0-D3(BJ)": 12.94, "r²SCAN-D4": 12.96, "B2GP-PLYP-D3(BJ)": 12.85, "CCSD(T)": 12.94}, {"member": "e⁻ + SiFBr3 → SiFBr2⁺ + Br + 2 e⁻ (X = Br)", "ωB97M-V": 11.75, "PBE0-D3(BJ)": 11.85, "r²SCAN-D4": 11.87, "B2GP-PLYP-D3(BJ)": 11.76, "CCSD(T)": 11.81}, {"member": "e⁻ + SiFI3 → SiFI2⁺ + I + 2 e⁻ (X = I)", "ωB97M-V": 10.49, "PBE0-D3(BJ)": 10.6, "r²SCAN-D4": 10.54, "B2GP-PLYP-D3(BJ)": 10.48, "CCSD(T)": 10.45}, {"member": "e⁻ + SiF(NH2)3 → SiF(NH2)2⁺ + NH2 + 2 e⁻ (X = NH2, amido)", "ωB97M-V": 11.18, "PBE0-D3(BJ)": 11.11, "r²SCAN-D4": 11.03, "B2GP-PLYP-D3(BJ)": 11.13, "CCSD(T)": 11.24}, {"member": "e⁻ + SiF(NMe2)3 → SiF(NMe2)2⁺ + NMe2 + 2 e⁻ (X = NMe2, dimethylamido)", "ωB97M-V": 10.16, "PBE0-D3(BJ)": 10.05, "r²SCAN-D4": 9.92, "B2GP-PLYP-D3(BJ)": 10.09}, {"member": "e⁻ + SiF(OH)3 → SiF(OH)2⁺ + OH + 2 e⁻ (X = OH, hydroxo)", "ωB97M-V": 13.23, "PBE0-D3(BJ)": 13.18, "r²SCAN-D4": 13.19, "B2GP-PLYP-D3(BJ)": 13.24, "CCSD(T)": 13.36}, {"member": "e⁻ + SiF(OMe)3 → SiF(OMe)2⁺ + OCH3 + 2 e⁻ (X = OMe, methoxo)", "ωB97M-V": 12.12, "PBE0-D3(BJ)": 12.01, "r²SCAN-D4": 11.99, "B2GP-PLYP-D3(BJ)": 12.12, "CCSD(T)": 12.27}], "agreement": {"margin": 0.05, "all methods": {"on_each_member's_sign": {"agree": 9, "disagree": 0}, "on_each_pair's_order": {"agree": 34, "disagree": 1, "too_close_to_tell": 1}}, "PBE0-D3(BJ) against ωB97M-V": {"on_each_member's_sign": {"agree": 9, "disagree": 0}, "on_each_pair's_order": {"agree": 35, "disagree": 0, "too_close_to_tell": 1}, "mean_difference": -0.0111, "mean_absolute_difference_as_percent_of_the_mean_size": 0.6, "mean_absolute_difference_in_changes_between_members_as_percent_of_their_mean_size": 7.7}, "r²SCAN-D4 against ωB97M-V": {"on_each_member's_sign": {"agree": 9, "disagree": 0}, "on_each_pair's_order": {"agree": 34, "disagree": 1, "too_close_to_tell": 1}, "mean_difference": -0.0422, "mean_absolute_difference_as_percent_of_the_mean_size": 1.0, "mean_absolute_difference_in_changes_between_members_as_percent_of_their_mean_size": 11.9}, "B2GP-PLYP-D3(BJ) against ωB97M-V": {"on_each_member's_sign": {"agree": 9, "disagree": 0}, "on_each_pair's_order": {"agree": 36, "disagree": 0}, "mean_difference": -0.0278, "mean_absolute_difference_as_percent_of_the_mean_size": 0.3, "mean_absolute_difference_in_changes_between_members_as_percent_of_their_mean_size": 2.9}, "CCSD(T) against ωB97M-V": {"on_each_member's_sign": {"agree": 8, "disagree": 0}, "on_each_pair's_order": {"agree": 28, "disagree": 0}, "mean_difference": 0.0737, "mean_absolute_difference_as_percent_of_the_mean_size": 0.7, "mean_absolute_difference_in_changes_between_members_as_percent_of_their_mean_size": 6.1}}}, {"quantity": "the threshold at 0 K of dissociative attachment, with the electron on what remains, in eV", "methods_and_checks": ["A threshold is the least energy that an electron has to bring for the parts at rest, with no barrier or resonance calculated, and a negative one means that the step gives out energy. Single points in PySCF, in a triple-zeta basis with diffuse functions (quadruple zeta for CCSD(T)), on ωB97X-D3(BJ) structures, with a shared spin–orbit shift and, unless the value is vertical, zero-point energy. A member may never have been made. Each ion has the lowest form that any start reached. Other isomers weren't searched for, and may lie lower. Thresholds of attachment aren't checked against measurements."], "members": [{"member": "e⁻ + SiH3F → SiH2F⁻ + H (X = H)", "ωB97M-V": 2.46, "PBE0-D3(BJ)": 2.4, "r²SCAN-D4": 2.48, "B2GP-PLYP-D3(BJ)": 2.57, "CCSD(T)": 2.55}, {"member": "e⁻ + SiMe3F → SiMe2F⁻ + CH3 (X = Me)", "ωB97M-V": 2.9, "PBE0-D3(BJ)": 2.89, "r²SCAN-D4": 2.79, "B2GP-PLYP-D3(BJ)": 2.9, "CCSD(T)": 2.87}, {"member": "e⁻ + SiFCl3 → SiFCl2⁻ + Cl (X = Cl)", "ωB97M-V": 1.95, "PBE0-D3(BJ)": 2.01, "r²SCAN-D4": 2.11, "B2GP-PLYP-D3(BJ)": 2.0, "CCSD(T)": 2.03}, {"member": "e⁻ + SiFBr3 → SiFBr2⁻ + Br (X = Br)", "ωB97M-V": 0.84, "PBE0-D3(BJ)": 1.0, "r²SCAN-D4": 1.08, "B2GP-PLYP-D3(BJ)": 0.98, "CCSD(T)": 0.95}, {"member": "e⁻ + SiFI3 → SiFI2⁻ + I (X = I)", "ωB97M-V": -0.26, "PBE0-D3(BJ)": -0.03, "r²SCAN-D4": -0.04, "B2GP-PLYP-D3(BJ)": -0.05, "CCSD(T)": -0.17}, {"member": "e⁻ + SiF(NH2)3 → SiF(NH2)2⁻ + NH2 (X = NH2, amido)", "ωB97M-V": 3.73, "PBE0-D3(BJ)": 3.7, "r²SCAN-D4": 3.68, "B2GP-PLYP-D3(BJ)": 3.8, "CCSD(T)": 3.77}, {"member": "e⁻ + SiF(NMe2)3 → SiF(NMe2)2⁻ + NMe2 (X = NMe2, dimethylamido)", "ωB97M-V": 2.99, "PBE0-D3(BJ)": 2.93, "r²SCAN-D4": 2.81, "B2GP-PLYP-D3(BJ)": 3.11}, {"member": "e⁻ + SiF(OH)3 → SiF(OH)2⁻ + OH (X = OH, hydroxo)", "ωB97M-V": 4.14, "PBE0-D3(BJ)": 4.12, "r²SCAN-D4": 4.22, "B2GP-PLYP-D3(BJ)": 4.27, "CCSD(T)": 4.29}, {"member": "e⁻ + SiF(OMe)3 → SiF(OMe)2⁻ + OCH3 (X = OMe, methoxo)", "ωB97M-V": 3.52, "PBE0-D3(BJ)": 3.45, "r²SCAN-D4": 3.49, "B2GP-PLYP-D3(BJ)": 3.73, "CCSD(T)": 3.73}], "agreement": {"margin": 0.05, "all methods": {"on_each_member's_sign": {"agree": 8, "disagree": 0, "too_close_to_tell": 1}, "on_each_pair's_order": {"agree": 34, "disagree": 0, "too_close_to_tell": 2}}, "PBE0-D3(BJ) against ωB97M-V": {"on_each_member's_sign": {"agree": 8, "disagree": 0, "too_close_to_tell": 1}, "on_each_pair's_order": {"agree": 35, "disagree": 0, "too_close_to_tell": 1}, "mean_difference": 0.0222, "mean_absolute_difference_as_percent_of_the_mean_size": 3.1, "mean_absolute_difference_in_changes_between_members_as_percent_of_their_mean_size": 7.1}, "r²SCAN-D4 against ωB97M-V": {"on_each_member's_sign": {"agree": 8, "disagree": 0, "too_close_to_tell": 1}, "on_each_pair's_order": {"agree": 35, "disagree": 0, "too_close_to_tell": 1}, "mean_difference": 0.0389, "mean_absolute_difference_as_percent_of_the_mean_size": 4.8, "mean_absolute_difference_in_changes_between_members_as_percent_of_their_mean_size": 10.7}, "B2GP-PLYP-D3(BJ) against ωB97M-V": {"on_each_member's_sign": {"agree": 8, "disagree": 0, "too_close_to_tell": 1}, "on_each_pair's_order": {"agree": 36, "disagree": 0}, "mean_difference": 0.116, "mean_absolute_difference_as_percent_of_the_mean_size": 4.6, "mean_absolute_difference_in_changes_between_members_as_percent_of_their_mean_size": 4.9}, "CCSD(T) against ωB97M-V": {"on_each_member's_sign": {"agree": 8, "disagree": 0}, "on_each_pair's_order": {"agree": 27, "disagree": 0, "too_close_to_tell": 1}, "mean_difference": 0.0925, "mean_absolute_difference_as_percent_of_the_mean_size": 4.0, "mean_absolute_difference_in_changes_between_members_as_percent_of_their_mean_size": 4.6}}}]}